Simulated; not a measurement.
{"step": "HCO* → CO* + H*", "face": "Mo(110)", "about": "Part of a network of reactions for the thermal atomic layer deposition of Mo on itself. The slab was cut from the crystal at rev-vdW-DF2's lattice (a = 3.149 Å), and is 6.7 Å thick, with its lowest 50% of atoms held. In rev-vdW-DF2's tests of this slab with Cl, CO and an adatom, a finer k-mesh than the energies' moved an energy of adsorption by up to 0.03 eV (1.5%), a wider cell (where the site was the same) by 0.02 eV (0.8%), and more held layers by 0.02 eV (0.9%), where the percentages are of those energies' mean size. ", "method": "Plane-wave PAW DFT in our DFT code. rev-vdW-DF2 made the structures and vibrations, from starts that learned potentials proposed, and r²SCAN+rVV10, optB88-vdW and RPBE are single points on those structures. optB88-vdW is close kin to rev-vdW-DF2, so their agreement shows little, and RPBE has no dispersion, so it binds large fragments too weakly. A star marks what is adsorbed. Each fragment is alone in its cell on a clean face, where a film that grows is crowded and rough. Energies are electronic, with no zero-point energy unless they say so. The slab is Mo64, with its lowest 32 atoms held, in a cell of 1.12 nm² by 22.5 Å, with a dipole correction. Its k-mesh is 2×2 shifted for structures and 3×3 for energies, which are extrapolated from a Gaussian smearing of 0.2 eV. Each energy had a search for lower electronic states. rev-vdW-DF2's also tested for a magnet, and the other methods have spin only where it found one. Wavenumbers are with the slab held still, so by the reduced mass the stretch of a bond to one of its atoms is too low, by up to about half where that atom is much the lighter. Reactants and products are each at their lowest found, and apart, from runs that aren't among those timed here. Atoms count as bonded within 1.22 times the sum of their covalent radii plus 0.1 Å, and hollows of different stacking aren't told apart.", "search": "The learned potential PET-MAD began 18 scans and 40 guesses with the bonds half made, and refined the lowest, which it also tried at 24 other places. Another learned potential climbed from 32 copies of the lowest tops. DFT tried 3 of the lowest paths, and a lower one may exist. Moves between sites and conformers are taken to be faster than the step. One calculator jumped between all these structures, which is the likely cause of any warning on its trajectory's energy.", "known_errors": ["Against 15 barriers of small molecules on Ru, Rh, Ir and NiAl, derived from measurements (three are those of functionals that match molecular beams, one of them RPBE), the mean absolute error was 0.41 eV (46% of the mean size) in rev-vdW-DF2, 0.50 (55%) in r²SCAN+rVV10, 0.35 (39%) in optB88-vdW and 0.16 (18%) in RPBE. On average rev-vdW-DF2 put the 7 from the gas 0.56 eV (77%) too low, the 5 splittings on the surface 0.29 eV (31%) too low and the 3 recombinations 0.28 eV (22%) too high. In rev-vdW-DF2, 29 differences between them of over 0.2 eV (0.87 on average) were 58% off, and 86% had the right sign. So rev-vdW-DF2 missed our pass mark (0.2 eV and 25%, with differences under 50% off and 85% right in sign). RPBE met it. Trends between faces are barely tested. No measured case had a halogen, a precursor or a large ligand, or was on Mo or a silicide.", "A random 162 steps were searched again on PET-MAD alone, about three times as hard and from another seed. In rev-vdW-DF2 its top was over 0.1 eV lower (about 14% of a typical barrier) in 24, and that much higher in 11. Only 10 of the lower ones were converged saddles that lead to the products, and those were at most 0.5 eV lower.", "As a test of the program alone, VASP made r²SCAN+rVV10 single points on the same structures for 1099 steps of smaller fragments without spin. Its barriers differed from our DFT code's by a mean 0.004 eV (0.6% of their mean size), and by at most 0.03."], "outcome": "The top is a saddle that was converged on DFT's forces, with a negative curvature along its mode. DFT relaxations from its two sides gave the structures before and after it. Those could stop at 0.05 eV/Å, so either may be a shelf and no true minimum.", "top_above_the_reactants_eV": {"rev-vdW-DF2": 0.67, "r²SCAN+rVV10": 0.69, "optB88-vdW": 0.7, "RPBE": 0.53, "range": "0.17 eV, 26% of their mean size (0.03 eV without RPBE)"}, "reaction_energy_eV": {"rev-vdW-DF2": -0.12, "r²SCAN+rVV10": -0.16, "optB88-vdW": -0.1, "RPBE": -0.27, "range": "0.17 eV, 105% of their mean size (0.06 eV without RPBE)", "signs": "agree"}, "rates": {"about": "By transition-state theory, at kT/h over the highest in free energy of the top and the two sides, with no tunnelling, diffusion or count of equivalent paths. Where two fragments meet, a constant is per site, and is to be multiplied by both coverages. The adsorbate's atoms vibrate harmonically on a rigid slab, with imaginary modes and those under 50 cm⁻¹ raised to that, which understates the entropy of what is loosely bound.", "°C": [200, 300, 400], "forward": {"rev-vdW-DF2_zero_point_change_to_the_top_eV": -0.13, "rev-vdW-DF2_prefactor_over_the_top_at_300_°C_per_s": "2.3e+13", "log10_rate_constant_per_s": {"rev-vdW-DF2": [7.5, 8.6, 9.4], "r²SCAN+rVV10": [7.3, 8.4, 9.2], "optB88-vdW": [7.2, 8.3, 9.2], "RPBE": [9.0, 9.8, 10.4], "range": [1.8, 1.5, 1.2], "range_without_RPBE": [0.3, 0.3, 0.2]}}, "backward": {"rev-vdW-DF2_zero_point_change_to_the_top_eV": -0.02, "rev-vdW-DF2_prefactor_over_the_top_at_300_°C_per_s": "4.3e+12", "log10_rate_constant_per_s": {"rev-vdW-DF2": [4.4, 5.9, 6.9], "r²SCAN+rVV10": [3.7, 5.3, 6.4], "optB88-vdW": [4.2, 5.7, 6.8], "RPBE": [4.3, 5.8, 6.8], "range": [0.7, 0.6, 0.5], "range_without_RPBE": [0.7, 0.6, 0.5]}}}, "in_rev-vdW-DF2": {"apart": {"HCO*": "C to 3 Mo; O to 2 Mo", "CO*": "C to 2 Mo; O to 1 Mo", "H*": "H to 3 Mo"}, "along_the_path": {"before": {"eV_against_the_top_on_the_structures_mesh": -0.67, "parting_C1–H2_Å": 1.1, "bonded": "C to 3 Mo; O to 2 Mo"}, "top": {"eV_against_the_top_on_the_structures_mesh": 0.0, "parting_C1–H2_Å": 1.42, "bonded": "C to 3 Mo; H to 1 Mo; O to 1 Mo"}, "after": {"eV_against_the_top_on_the_structures_mesh": -0.67, "parting_C1–H2_Å": 2.6, "bonded": "C to 3 Mo; H to 3 Mo; O to 1 Mo"}}, "at_the_top": {"bonds_to_the_slab_Å": {"C1–Mo(s)": [1.99, 2.25, 2.51], "H2–Mo(s)": [1.85], "O3–Mo(s)": [2.26]}, "own_bonds_Å": {"C1–O3": 1.25}, "bader_charge_e": -1.01, "bader_charges_e": {"C1": 0.2, "H2": -0.12, "O3": -1.09}, "work_function_eV": {"clean": 4.84, "with_it": 4.94}, "d_band_centre_of_the_bonded_atoms_when_clean_eV": -0.21, "largest_move_of_a_slab_atom_Å": 0.14, "wavenumbers_cm-1": "581i 109 189 325 366 462 670 1436 1607", "structure_Å": "C1 0.00 0.00 1.51; H2 0.40 -1.35 1.71; O3 0.55 0.87 2.22; Mo(s) -0.55 -1.31 0.12; Mo(s) -1.58 1.25 0.00; Mo(s) 1.30 1.21 0.12"}}, "run_times": ["a search for a fragment's poses with the learned potential PET-MAD (67 atoms): 72 s on 16 vCPUs (AMD EPYC).", "a search for a step's saddles with the learned potential PET-MAD (67 atoms): 528 s on 16 vCPUs (AMD EPYC).", "rev-vdW-DF2 search for a saddle and its ends in our DFT code, with the learned potential PET-MAD choosing the steps (67 atoms): 708 s on 16 vCPUs (AMD EPYC).", "rev-vdW-DF2 relaxation of a slab in our DFT code (64 atoms): 29 s on 16 vCPUs (AMD EPYC).", "rev-vdW-DF2 single point on a slab in our DFT code, with a search for lower electronic states, 3 runs (64 to 67 atoms): 19 to 368 s each on 16 vCPUs (AMD EPYC, Intel Xeon).", "r²SCAN+rVV10 single point on a slab in our DFT code, with a search for lower electronic states, 2 runs (64 to 67 atoms): 118 to 123 s each on 16 vCPUs (AMD EPYC).", "optB88-vdW single point on a slab in our DFT code, with a search for lower electronic states, 2 runs (64 to 67 atoms): 37 s each on 16 vCPUs (AMD EPYC).", "RPBE single point on a slab in our DFT code, with a search for lower electronic states, 2 runs (64 to 67 atoms): 32 to 35 s each on 16 vCPUs (AMD EPYC).", "searches for saddles and their ends with a learned potential, and not DFT (67 atoms): 19 s on one shared H100.", "rev-vdW-DF2 force constants of an adsorbate by finite differences in our DFT code (67 atoms): 228 s on 16 vCPUs (AMD EPYC)."]}